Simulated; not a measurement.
{"formula": "BiHgInS4", "space_group": "Imma", "property": "refractive index and optical absorption", "method": {"name": "r²SCAN+rVV10 by independent particles, moved to HSE06's gap, without excitons, local fields, phonons or spin–orbit coupling", "program": "dft", "known_error": "In our tests on 54 crystals with direct gaps over 1.2 eV, it missed the refractive index measured below the gap by 3% on average, while Abbe numbers were about a quarter too high, and absorption near the edge was often only half the measured."}, "notes": ["If p, d or f levels of Bi and Hg form a band edge, spin–orbit coupling mixes them, which can brighten a weak or forbidden transition, though not one that parity forbids, and can shrink the spread between polarisations.", "The onsets share the error of HSE06's gap. In our tests on 150 semiconductors to which it gave 1 to 4 eV, HSE06 missed the measured gap by 0.3 eV on average, and was up to about 1 eV too narrow in ionic ones.", "Coordinates of k are in the reciprocal axes of the conventional cell.", "The remaining notes are on the crystal's structure and ground state.", "Without spin–orbit coupling, the gap in r²SCAN+rVV10 of a compound of Pb, Bi or Po can be far wider than the real one, as it is in PbTe and Bi₂Te₃."], "caution": "Some of these results are doubtful; see the notes after them.", "structure": {"cell": {"a": 7.873, "b": 7.889, "c": 11.245}, "sites": [["Bi", "4c", 0.25, 0.25, 0.25], ["Hg", "4e", 0, 0.25, 0.6228], ["In", "4a", 0, 0, 0], ["S", "8h", 0, 0.0018, 0.2328], ["S", "8i", 0.2263, 0.25, 0.0014]], "relaxed_in": "r²SCAN+rVV10", "starting_structure": "a calculated one from the Alexandria database"}, "values": {"refractive_index_at_long_wavelengths": 2.92, "electronic_permittivity": 8.5, "refractive_index_at_589_nm": 3.43, "refractive_index_at_589_nm_by_polarisation": {"along a": 3.52, "along b": 3.33, "along c": 3.42}, "birefringence_at_long_wavelengths": 0.067, "birefringence_at_589_nm": 0.183, "abbe_number": null, "onset_of_direct_absorption_at_1_per_μm_eV": 1.96, "onset_above_band_gap_eV": 0.95, "onset_of_direct_absorption_at_10_per_μm_eV": 2.47, "direct_absorption_at_589_nm_per_μm": 4.7, "efficiency_of_an_ideal_solar_cell_0.5_μm_thick_by_direct_absorption_percent": 11.1}, "ground_state": {"method": "r²SCAN+rVV10", "program": "dft", "energy_above_hull_meV_per_atom": 52, "magnetic_order": "none"}, "notes_on_the_results": {"notes": ["Every transition is moved up by 0.50 eV, which makes the least direct gap 1.69 eV, as in HSE06. The band gap in HSE06 is 1.01 eV, and without phonons nothing is absorbed between the two.", "The transition across r²SCAN+rVV10's least direct gap, at a point near k = (0, 0, 0.07), is weak: its Kane energy 2|p|²/m is 0.32 eV, as a mean over polarisations (0.95 along a, 0.00 along b and 0.00 along c). The first transition at that point whose mean Kane energy is 1 eV or more lies 0.17 eV higher.", "Some polarisation reaches 1 per μm at 1.82 eV, and at 1.98 eV all of them do, a spread of 0.16 eV. By axis, it is first reached at 1.82 eV along a, 1.97 eV along b and 1.98 eV along c.", "Up to 9 eV, the mean ε₂, smoothed by 0.1 eV, has peaks of 12 at 4.4 eV and 13 at 5.3 eV.", "Light of 589 nm lies above the direct gap, so the index there is the real part of a complex one, which we haven't tested and which can change fast with the wavelength. The mean index rises by 0.1904 from 656 to 486 nm, for an Abbe number of 12.7, which doesn't count, since the crystal absorbs at or near those wavelengths.", "Sunlight (AM1.5G) offers 47.5 mA/cm² above the band gap of 1.01 eV, of which a film 500 nm thick on a mirror, with no reflection at its front, absorbs 17.3 by direct transitions. With only the radiative loss of a perfect absorber with that gap, a film's efficiency would be 11.1%. With so indirect a gap a real film also absorbs with a phonon's help, as silicon does, and could be far more efficient."]}, "run_times": {"this_property": ["HSE06 single point with band energies (14 atoms, 48 k-points, bands at 5 k-points): 39 s on 16 vCPUs (Intel Xeon).", "r²SCAN+rVV10 single point with independent-particle optics (14 atoms, 5×5×5 k-mesh, 136 bands, k·p interpolation between the k-points): 2.5 min on 4 vCPUs (Intel Xeon).", "r²SCAN+rVV10 single point with independent-particle optics (14 atoms, 5×5×5 k-mesh, 1 k-point for the optics, 22 empty bands): 19 s on 16 vCPUs (Intel Xeon).", "Together these used 25 vCPU-minutes."]}}